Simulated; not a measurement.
{"material": "amorphous SiO₂/largely crystalline HfO₂ with an oxide layer of 50% Tc and 50% Y, at 3.6×10¹⁴ cations/cm²", "family": "thinner and thicker dipole layers between amorphous silica and largely crystalline hafnia", "design": {"dopant": "Tc", "codopant": "Y", "share": 50, "cations": 4}, "added_cations_1e14_per_cm2": {"Tc": 1.81, "Y": 1.81}, "method": "Learned potentials made this structure. NEP89 quenched the two films, and PET-MAD relaxed them, and then, with every mass set to 25 u, melted the middle of the stack at 5000 K, held it at 3200 K for 4.5 ps, cooled it to 1400 K in 9 ps and then to 100 K, and relaxed it. r²SCAN at 500 eV (PAW, Γ point, dipole correction) then relaxed it for up to 12 steps, towards 0.12 eV/Å. Atoms tagged 0 stayed where the potentials put them, and those tagged 2 moved as one body. The undoped stacks' and crystalline oxides' values were calculated beforehand in the DFT code, with the same PAW files. A threshold shift is the vacuum step of a blank, which is the same stack with a layer of HfO₂, less this stack's. In trials with Tc alone, at eight cations a cell, no chain of bonds joined the silica to the hafnia in 8 of 11 cells. The shift of such a cell is that of two separate faces with the oxide between them, and not of a bonded gate stack. The blank's layer has as many cations as this one. What HSE06 adds to the blank is taken from a blank with eight. No cell was tested for whether bonds still join the silica to the hafnia.", "check_against_measurements": "At this dose the method failed its check. With La, Al and Y, mean shifts from the blank were 0.165 V off, where predicting no shift gives 0.166, though the three came out in the measured order. From the stack with no layer, which wasn't the check's zero, they were 0.05 V off. The measured values were interpolated or scaled from other doses, and the other elements and quantities are unchecked at this one. No measured shift was compared for Tc. Measured with Y alone, in other stacks: −0.14 V for 0.1 nm of its oxide, and −0.22 V for 0.7 nm (Zheng et al., IEEE Transactions on Electron Devices, 2022).", "limits": "There is no silicon channel, gate metal or fixed charge, and the layer was put at the interface by hand. The potentials have no explicit long-range electrostatics. PET-MAD's energies favour large dipoles more than r²SCAN's do, so it probably exaggerates differences between layers. The slab's free faces can set its gap. The melt's height is fixed by an assumed volume for each oxide, which the added thickness mostly repeats.", "note": "This is one small glass. Its step scatters from glass to glass by 0.6 to 1.2 V, depending on the layer, so only the mean of many is a prediction. A state's shares are as the DFT code divides it among the atoms, and another division would give other shares.", "zero_of_the_shifts": "The blank only adds HfO₂ to HfO₂, which should shift nothing, yet its vacuum step lies 0.21 ± 0.05 V from that of the stack with no layer, for an unknown cause. So the zero of these shifts is unsure by about that much, and those from the blank were mostly more negative than the measured ones.", "threshold_shift_of_all_cells_V": {"mean": -0.266, "standard_error": 0.083, "cells": 114, "mean_from_the_stack_with_no_layer": -0.044}, "left_out_of_the_mean_because": "the gap was under 0.2 eV", "r2SCAN": {"vacuum_step_hafnia_less_silica_eV": -1.828, "slab_gap_eV": 0.024, "highest_filled_state_shares": {"Si": 0.05, "O": 0.95, "Hf": 0.0, "Tc": 0.0, "Y": 0.0}, "lowest_empty_state_shares": {"Si": 0.02, "O": 0.46, "Hf": 0.0, "Tc": 0.52, "Y": 0.0}, "threshold_shift_V": -0.144, "largest_force_left_eV_per_angstrom": 0.073, "dopants": {"Tc": {"effective_coordination_number": 3.95, "oxygen_bond_angstrom": 1.752, "share_of_its_oxygens_on_Si": 0.22, "share_of_its_oxygens_on_Hf": 0.22}, "Y": {"effective_coordination_number": 5.49, "oxygen_bond_angstrom": 2.259, "share_of_its_oxygens_on_Si": 0.18, "share_of_its_oxygens_on_Hf": 0.73}}, "Si_O_Si_bridges": 43, "oxygens_on_one_Si": 10, "O_O_bonds": 0}, "structure_from_the_learned_potentials": {"cell_angstrom": [10.5, 10.5, 29.0], "elements": "Si O O O O O Si Si Si O O Si O O O O Si O Si O O Si Si O O O Si O O Si O O Si Si O Si O Si O O Si Si Si O O O O O Si O O O O O O O O O Si O O O Si O Si O Si O O O Si O Hf Hf Hf O O O O O O O O O O O O Hf Hf Hf O O Hf Hf Hf O Hf Hf O Hf Hf O O O O O Hf O O O Hf Hf O Hf O O O Hf O Hf O O O O O O O O Hf O O O O O O Hf Hf Hf O Hf O O O O O O O O O Tc O O Tc O Y O Y O", "tags": "11100010111010010101100000010100011110001100100101010010101101101001010122221122211221111112112221212121112211112111221221111222221221212221112211111111111111", "positions_angstrom": [[9.589, 6.708, 11.088], [9.021, 5.668, 9.99], [4.267, 10.238, 9.818], [1.648, 9.165, 5.768], [3.771, 7.743, 5.39], [7.476, 1.032, 6.031], [2.359, 3.675, 16.626], [8.667, 5.42, 8.444], [5.151, 5.387, 11.865], [1.238, 4.405, 17.626], [5.891, 4.026, 11.22], [5.131, 8.196, 6.177], [0.116, 9.808, 12.649], [7.151, 5.95, 8.324], [3.136, 3.356, 7.333], [5.882, 6.739, 11.26], [9.757, 3.975, 6.422], [9.728, 3.256, 11.115], [4.71, 3.02, 7.305], [3.697, 2.67, 10.997], [1.992, 4.232, 9.556], [0.182, 9.459, 6.384], [2.316, 7.725, 6.086], [6.136, 0.165, 8.053], [9.752, 8.157, 6.046], [8.655, 4.036, 7.61], [6.038, 0.501, 6.493], [2.034, 9.634, 10.972], [9.465, 2.635, 5.616], [10.479, 4.101, 12.212], [4.958, 1.707, 6.367], [1.26, 6.576, 5.667], [10.224, 6.617, 6.231], [3.524, 9.168, 10.752], [3.415, 4.856, 16.439], [5.248, 2.718, 10.462], [5.053, 5.574, 13.454], [5.891, 5.716, 7.335], [1.317, 1.88, 8.635], [0.708, 3.971, 7.139], [5.863, 10.487, 9.656], [2.704, 3.98, 11.011], [0.189, 0.71, 8.793], [9.818, 6.382, 7.803], [8.318, 7.504, 11.709], [0.458, 9.828, 7.96], [9.933, 0.17, 5.668], [6.112, 1.324, 10.596], [9.016, 1.282, 6.384], [1.606, 3.801, 12.164], [6.062, 6.858, 6.161], [10.316, 0.19, 10.26], [9.345, 1.273, 8.005], [4.539, 5.926, 8.227], [3.57, 7.723, 10.035], [2.402, 7.455, 7.696], [0.039, 7.963, 10.637], [9.585, 5.311, 5.493], [0.441, 9.465, 11.12], [3.629, 5.28, 11.284], [4.741, 8.423, 7.748], [4.258, 9.095, 12.208], [10.345, 3.1, 15.152], [5.104, 2.772, 8.849], [6.818, 8.028, 11.508], [5.697, 9.625, 5.67], [1.774, 3.389, 8.204], [10.034, 3.777, 13.748], [5.662, 4.224, 6.735], [6.571, 9.837, 15.407], [3.788, 7.325, 8.503], [6.629, 9.201, 10.372], [4.402, 4.406, 23.17], [7.902, 9.658, 23.188], [6.152, 1.741, 22.074], [7.902, 0.626, 21.796], [0.596, 6.749, 18.332], [6.655, 8.713, 13.044], [6.154, 8.364, 23.558], [4.403, 3.152, 21.586], [7.906, 8.407, 21.603], [9.976, 1.514, 15.101], [8.062, 7.278, 18.077], [6.15, 5.553, 23.603], [6.149, 0.307, 23.61], [2.617, 1.889, 19.991], [6.191, 7.157, 19.941], [2.609, 6.094, 18.319], [4.388, 8.562, 19.45], [4.251, 3.058, 19.455], [4.429, 7.186, 17.926], [4.402, 0.625, 21.788], [6.238, 6.106, 18.107], [1.003, 3.204, 19.475], [4.402, 9.66, 23.185], [0.902, 0.626, 21.789], [0.902, 4.407, 23.176], [7.982, 3.094, 19.441], [4.405, 8.405, 21.602], [0.622, 7.947, 16.701], [7.901, 4.405, 23.174], [3.382, 9.917, 18.471], [2.652, 0.31, 23.606], [6.319, 6.573, 16.124], [6.068, 9.712, 19.311], [6.136, 2.305, 19.908], [2.654, 6.995, 22.083], [9.649, 3.114, 23.549], [9.366, 9.646, 19.762], [9.682, 6.635, 16.095], [7.677, 8.694, 19.481], [0.434, 10.458, 14.452], [9.655, 8.366, 23.559], [9.627, 5.309, 17.631], [9.798, 4.35, 19.482], [9.985, 9.013, 15.282], [7.903, 5.881, 21.79], [9.652, 1.744, 22.078], [0.683, 9.759, 17.634], [9.654, 6.997, 22.084], [2.654, 5.554, 23.603], [2.652, 4.45, 19.631], [4.262, 8.702, 14.847], [0.754, 1.75, 18.025], [2.839, 7.232, 19.947], [2.654, 3.114, 23.541], [0.898, 3.153, 21.592], [9.653, 0.309, 23.61], [2.652, 1.743, 22.072], [7.902, 3.154, 21.588], [5.052, 4.628, 18.642], [9.652, 5.554, 23.604], [0.904, 5.878, 21.79], [9.619, 1.879, 19.96], [0.903, 8.404, 21.602], [9.692, 0.445, 18.394], [0.902, 9.66, 23.184], [6.153, 6.996, 22.082], [6.151, 3.112, 23.543], [2.303, 0.555, 17.364], [8.173, 9.867, 17.286], [2.133, 0.032, 15.452], [4.404, 5.879, 21.785], [2.652, 8.366, 23.556], [5.077, 0.798, 13.676], [7.688, 4.637, 18.178], [3.182, 2.504, 17.441], [1.504, 3.122, 15.385], [5.452, 1.095, 17.235], [6.946, 0.767, 16.555], [10.344, 5.761, 12.143], [7.221, 1.913, 15.381], [5.189, 9.642, 13.744], [8.037, 1.686, 17.92], [7.966, 8.013, 15.828], [9.549, 3.813, 16.343], [4.312, 6.435, 15.262], [2.34, 7.203, 16.349]]}, "structure_after_r2SCAN": {"cell_angstrom": [10.5, 10.5, 29.0], "elements": "Si O O O O O Si Si Si O O Si O O O O Si O Si O O Si Si O O O Si O O Si O O Si Si O Si O Si O O Si Si Si O O O O O Si O O O O O O O O O Si O O O Si O Si O Si O O O Si O Hf Hf Hf O O O O O O O O O O O O Hf Hf Hf O O Hf Hf Hf O Hf Hf O Hf Hf O O O O O Hf O O O Hf Hf O Hf O O O Hf O Hf O O O O O O O O Hf O O O O O O Hf Hf Hf O Hf O O O O O O O O O Tc O O Tc O Y O Y O", "tags": "11100010111010010101100000010100011110001100100101010010101101101001010122221122211221111112112221212121112211112111221221111222221221212221112211111111111111", "positions_angstrom": [[9.587, 6.639, 11.078], [9.017, 5.588, 9.999], [4.296, 10.225, 9.862], [1.648, 9.165, 5.768], [3.771, 7.743, 5.39], [7.476, 1.032, 6.031], [2.172, 2.982, 16.562], [8.667, 5.42, 8.444], [5.18, 5.338, 11.815], [1.048, 3.669, 17.591], [5.929, 3.988, 11.193], [5.131, 8.196, 6.177], [0.19, 9.487, 12.582], [7.151, 5.95, 8.324], [3.136, 3.356, 7.333], [5.901, 6.69, 11.201], [9.757, 3.975, 6.422], [9.864, 3.234, 11.036], [4.71, 3.02, 7.305], [3.715, 2.65, 11.007], [1.987, 4.217, 9.566], [0.182, 9.459, 6.384], [2.316, 7.725, 6.086], [6.136, 0.165, 8.053], [9.752, 8.157, 6.046], [8.655, 4.036, 7.61], [6.038, 0.501, 6.493], [1.974, 9.638, 10.742], [9.465, 2.635, 5.616], [10.527, 4.051, 12.221], [4.958, 1.707, 6.367], [1.26, 6.576, 5.667], [10.224, 6.617, 6.231], [3.465, 9.155, 10.695], [3.207, 4.188, 16.375], [5.263, 2.69, 10.449], [5.065, 5.478, 13.403], [5.891, 5.716, 7.335], [1.317, 1.88, 8.635], [0.708, 3.971, 7.139], [5.885, 10.475, 9.645], [2.731, 3.966, 10.997], [0.189, 0.71, 8.793], [9.818, 6.382, 7.803], [8.334, 7.497, 11.675], [0.458, 9.828, 7.96], [9.933, 0.17, 5.668], [6.131, 1.3, 10.59], [9.016, 1.282, 6.384], [1.665, 3.86, 12.195], [6.062, 6.858, 6.161], [10.249, 0.135, 10.244], [9.345, 1.273, 8.005], [4.539, 5.926, 8.227], [3.588, 7.697, 10.042], [2.402, 7.455, 7.696], [0.046, 7.845, 10.528], [9.585, 5.311, 5.493], [0.412, 9.36, 11.004], [3.672, 5.262, 11.209], [4.741, 8.423, 7.748], [4.008, 9.04, 12.252], [10.187, 2.616, 14.977], [5.104, 2.772, 8.849], [6.832, 7.978, 11.422], [5.697, 9.625, 5.67], [1.774, 3.389, 8.204], [10.038, 3.564, 13.697], [5.662, 4.224, 6.735], [6.406, 9.251, 15.422], [3.788, 7.325, 8.503], [6.646, 9.161, 10.312], [4.185, 3.607, 23.148], [7.685, 8.86, 23.166], [5.935, 0.943, 22.052], [7.685, -0.172, 21.774], [0.44, 6.045, 18.23], [6.513, 8.659, 12.927], [5.936, 7.565, 23.536], [4.186, 2.354, 21.563], [7.689, 7.609, 21.581], [9.726, 1.078, 14.734], [7.899, 6.519, 18.092], [5.933, 4.754, 23.581], [5.932, -0.492, 23.588], [2.406, 1.108, 19.921], [5.971, 6.367, 19.908], [2.402, 5.335, 18.296], [4.171, 7.782, 19.434], [4.055, 2.295, 19.423], [4.2, 6.428, 17.877], [4.185, -0.173, 21.766], [6.038, 5.346, 18.092], [0.795, 2.459, 19.449], [4.184, 8.861, 23.163], [0.684, -0.172, 21.767], [0.685, 3.608, 23.154], [7.791, 2.387, 19.446], [4.187, 7.606, 21.58], [0.448, 7.287, 16.617], [7.683, 3.607, 23.152], [3.184, 9.139, 18.458], [2.435, -0.489, 23.584], [6.133, 5.932, 16.155], [5.851, 8.93, 19.332], [5.947, 1.561, 19.877], [2.436, 6.197, 22.061], [9.431, 2.315, 23.527], [9.141, 8.899, 19.8], [9.486, 5.995, 16.054], [7.466, 7.929, 19.496], [0.211, 9.931, 14.455], [9.438, 7.567, 23.537], [9.429, 4.627, 17.582], [9.607, 3.626, 19.432], [9.757, 8.448, 15.258], [7.686, 5.082, 21.768], [9.434, 0.946, 22.056], [0.486, 9.022, 17.682], [9.436, 6.198, 22.062], [2.437, 4.756, 23.581], [2.455, 3.69, 19.603], [4.148, 8.186, 14.813], [0.5, 1.031, 17.99], [2.63, 6.447, 19.922], [2.436, 2.315, 23.519], [0.68, 2.355, 21.57], [9.436, -0.49, 23.588], [2.435, 0.944, 22.05], [7.684, 2.355, 21.566], [4.852, 3.859, 18.594], [9.435, 4.755, 23.582], [0.686, 5.08, 21.767], [9.399, 1.141, 19.945], [0.685, 7.606, 21.58], [9.482, -0.325, 18.428], [0.685, 8.862, 23.162], [5.936, 6.198, 22.06], [5.934, 2.313, 23.521], [2.09, -0.146, 17.436], [7.939, 9.162, 17.344], [1.871, -0.565, 15.509], [4.186, 5.08, 21.763], [2.435, 7.568, 23.534], [4.802, 0.394, 14.06], [7.499, 3.904, 18.152], [2.972, 1.796, 17.379], [1.321, 2.484, 15.295], [5.265, 0.378, 17.372], [6.738, 0.136, 16.618], [10.278, 5.7, 12.193], [6.896, 1.352, 15.491], [4.993, 9.264, 13.78], [7.874, 1.005, 17.891], [7.787, 7.352, 15.894], [9.363, 3.214, 16.216], [4.122, 5.884, 15.302], [2.157, 6.592, 16.202]]}, "run_times": ["melt and quench of 2 cells with the learned potential PET-MAD, 64 runs (158 atoms): 2,080 to 5,128 s each on 4 vCPUs (AMD EPYC, Intel Xeon).", "r²SCAN relaxation, 128 runs (158 atoms): 125 to 677 s each on 16 vCPUs (AMD EPYC, Intel Xeon).", "HSE06 single point, 3 runs (158 atoms): 720 to 1,061 s each on 16 vCPUs (AMD EPYC)."]}